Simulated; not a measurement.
{"formula": "Cs3RbCl4", "space_group": "Cmmm", "property": "lattice thermal conductivity", "of": {"temperature_K": 300}, "method": {"name": "the phonons' Boltzmann equation with three-phonon, four-phonon and isotope scattering, and wave-like tunnelling between branches, on forces from r²SCAN+rVV10", "program": "The DFT code, phono3py 4.13 and FourPhonon 1.3, with our own scripts for the force constants", "known_error": "In our tests near 300 K, some in PBEsol, crystals that were too anharmonic for this method or had imaginary modes came out at 0.3 to 4 times the measured value."}, "notes": ["Cs and Rb are ordered here on sites with like surroundings, over which a real sample may mix them at random. The conductivity is the ordered model's. Scattering by disorder is left out, so the disordered alloy's may be several times lower, above all where it mixes unlike masses.", "An element's sites are numbered in the order in which the structure lists them.", "Wavevectors q are in the reciprocal axes of the conventional cell. After ≡ comes the shortest equivalent one.", "The remaining notes are on the crystal's structure and ground state.", "The gap of a halide in r²SCAN+rVV10 is typically 25 to 35% too narrow, by our tests."], "caution": "Some of these results are doubtful; see the notes after them.", "structure": {"cell": {"a": 9.681, "b": 13.668, "c": 4.825}, "sites": [["Cs", "2a", 0, 0, 0], ["Cs", "4f", 0.25, 0.25, 0.5], ["Rb", "2b", 0.5, 0, 0], ["Cl", "4h", 0.2608, 0, 0.5], ["Cl", "4i", 0, 0.2558, 0]], "relaxed_in": "r²SCAN+rVV10", "starting_structure": "a calculated one from the Alexandria database"}, "values": {"conductivity_W_per_m_K": null}, "ground_state": {"method": "r²SCAN+rVV10", "program": "dft", "energy_above_hull_meV_per_atom": 36, "magnetic_order": "none"}, "notes_on_the_results": {"notes": ["The conductivity isn't settled, since in displacements as large as thermal motion's at 300 K the cubic forces are 35.5% of the harmonic ones, and we trust force constants of the lattice at rest only up to 30%. Its phonons' widths are on average 7.5% of their frequencies. The fitted force constants give no imaginary phonon.", "The solution itself came to 1.36 W/(m K), as a mean over directions. That and the figures below may be far off, and count as no values. In our tests, crystals that were too anharmonic mostly came out at 0.4 to 0.9 times their measured conductivities, but CuI at 4 times. The force constants were fitted to the forces in 140 randomly displaced supercells, with Born charges found by perturbation theory with r²SCAN.", "By direction, the solution came to 1.39 W/(m K) along a, 1.24 along b and 1.46 along c.", "The heat capacity is 1.02 MJ/(m³ K). In displacements as large as classical thermal motion's, the cubic forces are 35% of the harmonic ones. The strongest bonds set that figure, which says little of a loosely held atom. Over all the modes, most of which carry little heat, the phonons' widths are on average 7.5% of their frequencies, and would be 3.5% without four-phonon scattering. Four-phonon collisions make 22% of the scattering of those that carry the heat.", "Half of the heat is carried by phonons below 32 cm⁻¹, and nine tenths below 52, in a spectrum that reaches 165 and whose widest gap runs from 85 to 96. Half is carried by free paths of over 11 nm, in modes that hold 5.2% of the heat capacity. Half is carried by phonons that are faster than 1.6 km/s, and half by those that live longer than 6.1 ps. These medians follow whichever modes still carry the heat, so more scattering can raise them.", "By frequency, in steps of 10 cm⁻¹ from zero, the shares of the heat are 5, 17, 21, 31, 15, 4 and 4%, with 3% above 70. By branch, counted from the lowest at each wavevector, the first 6 carry 24, 22, 18, 13, 8 and 3%, and the other 18 together 12%.", "These are the 8 modes with the largest shares of the heat on this mesh of 1,530 wavevectors, each with its number of equivalent wavevectors, its frequency, speed and lifetime, and their joint share: branch 1 at q = (1/9, 1/5, 1/17), ×8, 7 cm⁻¹, 0.99 km/s, 100 ps, 0.8%; branch 3 at q = (1/9, 0, 0), ×2, 11 cm⁻¹, 2.8 km/s, 40 ps, 0.7%; branch 1 at q = (2/9, 1/5, 1/17), ×8, 13 cm⁻¹, 2.4 km/s, 17 ps, 0.6%; branch 2 at q = (0, 1/5, 0), ×2, 5 cm⁻¹, 0.95 km/s, 230 ps, 0.6%; branch 3 at q = (0, 0, 1/17), ×2, 11 cm⁻¹, 2.8 km/s, 34 ps, 0.6%; branch 1 at q = (0, 1/5, 0), ×2, 5 cm⁻¹, 0.93 km/s, 220 ps, 0.6%; branch 1 at q = (1/9, 0, 0), ×2, 4 cm⁻¹, 0.96 km/s, 280 ps, 0.6%; branch 3 at q = (1/9, 1/5, 1/17), ×8, 21 cm⁻¹, 2.9 km/s, 8.0 ps, 0.5%. The modes nearest Γ also stand for the longer waves that the mesh misses, so their shares, and those of the lowest frequencies, depend on the mesh. The four-phonon rates are sampled at random, so the lifetime and share of a mode that is scattered mostly that way can be far off.", "It would be 30% higher without four-phonon scattering, the same with one isotope of each element, and 1% lower by relaxation times, which treat every collision as resisting the flow. Tunnelling between modes gives 10% of it, or 0.13 W/(m K), which is left out of the shares of the heat above. Our own correction for the longest sound waves, which phono3py's mesh samples poorly, gives 4% of the conductivity. In grains of 100 nm, whose walls scatter every phonon, it is 1.18 W/(m K), or 87% as much. That includes 0.13 W/(m K) of tunnelling, which was calculated again with the walls' scattering added to the modes' widths. Of the heat in those grains, tunnelling aside, half is carried below 34 cm⁻¹ and nine tenths below 55, and the lowest three branches carry 61%. With tunnelling, the conductivity within such a grain is 1.21 W/(m K) along a, 1.08 along b and 1.27 along c. Tunnelling isn't calculated again for the mean values without four-phonon scattering and with one isotope of each element, but is held at 0.13 W/(m K).", "By the fitted force constants, the lowest optical mode at Γ is 26 cm⁻¹, with 65% of its kinetic energy on Cs (37% on Cs2 and 28% on Cs1), 23% on Cl (14% on Cl1) and 12% on Rb; and the lowest mode of the waves that double the cell, at the zone-boundary point q = (1, 0, 0) ≡ (0, 1, 0), is 19 cm⁻¹, moving the atoms mostly along a, with 80% of its kinetic energy on Cs (80% on Cs2) and 20% on Cl (20% on Cl2). Under 40 cm⁻¹ the fit can be off by tens of cm⁻¹, and can hide a weak instability. A mode can be low because its atoms are heavy, so these shares needn't show which atom is held most loosely.", "At 300 K its phonons are strongly damped. Heat then also shifts their frequencies, which is left out, and can change the value by a third or more.", "A separate calculation of its harmonic spectrum, by frozen waves, found no imaginary mode at its own wavevectors."]}, "run_times": {"this_property": ["Drawing of randomly displaced supercells: 1 s on 4 vCPUs (AMD EPYC).", "r²SCAN+rVV10 single point, 92 runs: from 13 s (24 atoms, 4 k-points) to 30 s (32 atoms, 4 k-points) on 4 vCPUs (Intel Xeon), summing to 33 min.", "r²SCAN+rVV10 single point, 52 runs: from 5 s (40 atoms, 3 k-points) to 27 s (40 atoms, 6 k-points) on 16 vCPUs, summing to 11 min.", "r²SCAN DFPT permittivity and Born charges with their ground state (8 atoms, 32 k-points, further k-points of its own for the field's response): 24 s on 16 vCPUs (Intel Xeon).", "phono3py and FourPhonon, phonon Boltzmann transport with three-phonon scattering and randomly sampled four-phonon processes, after a fit of force constants to given forces (8 atoms, 1,530 three-phonon q-points): 5.0 min on 16 vCPUs (AMD EPYC).", "Together these used 6.6 vCPU-hours."]}}